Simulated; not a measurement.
{"film": "amorphous InGaZnO₄ of low density (4.75 g/cm³)", "defect": "an added water molecule", "series": "Water molecules in amorphous InGaZnO₄ of low density (4.75 g/cm³), from site to site", "method": "Plane-wave PAW DFT in our DFT code, at the one k-point (¼, ¼, ¼) and at the film's own fixed lattice. r²SCAN found the structures, with the middle of a smooth cutoff at 330 eV in the searches and then at 540 eV. HSE06, DD-PBE0 and HISS are single points at those structures, at 510 eV. DD-PBE0 has 1/ε∞ = 0.337 of exact exchange, by the film's calculated ε∞, and HISS is a double range-separated hybrid. An even number of electrons was relaxed without spin, and then tested for a lower magnetic state in r²SCAN, but not in the hybrids. \"HSE06, relaxed\" is no single point, but has each structure converged again in HSE06. At each charge DFT relaxed starting structures about the site. Where a first round of those gave a form of the wanted sort, with an even number of electrons, a learned potential proposed more. The lowest form of that sort was taken, which needn't be the lowest in the cell. Where hops were searched, it then settled, step by step, into any lower minimum that it reaches with its charge kept, either over less than 0.2 eV or, if that minimum is no hop away, by a way no higher than its lowest hop. The film wasn't annealed about it. Only the neutral molecule was searched, whole or split into two hydroxyls. For those, each H in turn was also tried on every O within 6 Å of the chosen one, so they needn't be neighbours. The first starts lay within about 3.5 Å of the chosen O, and were followed wherever they relaxed to. No dispersion correction was added, which would lower a molecule's energy in the film. Its turning and rattling are treated as harmonic vibrations, which is crude in a wide void. A formation energy counts from the free molecule at rest. The edges are from a 2×2×2 mesh through Γ. Electrons that spread over more than a quarter of the atoms are the band's, and give no value. Atoms' charges and spins, lengths and harmonic wavenumbers are r²SCAN's, the last with all but the defect's own atoms held. A free energy adds the ideal gases, those atoms' modes and an O₂'s spin states, less the chosen O's three modes for each O of the film that those atoms include or replace, and no other change in the film's vibrations or edges. To see whether the glass itself had relaxed, each of r²SCAN's forms was undone and relaxed, which can miss a gain. A form one hop away wasn't, and may include one. It's the end of a hop that was recorded, and others may end lower. In, Ga and Zn count as bonded to O, F or N within 2.65, 2.35 and 2.5 Å, and to Cl within 0.35 more. Two anions are bonded within 2.1 Å, or 2.3 with Cl. A metal's count of O leaves out an added O₂. Its bond to O is broken or made if it passes that length by 0.15 Å on both sides. Coordinates are in Å from the middle of the defect's anions, or from the O that has most of a lone hole, as are a form's distances to the chosen site and to other forms. The film's change leaves out any atom that is added or taken out, with its bonds.", "film's_making": "The film is modelled by 8 cubic, periodic and stoichiometric cells of 168 atoms, with no surface and no hydrogen of their own. A learned potential cooled each from a melt, at 10 K/ps from 1,900 to 700 K, in a swollen box that it then released, which left it less dense, with wider voids. r²SCAN relaxed the cells to zero pressure, though a cube keeps a shear stress of about 1 GPa, and aged them: it put a vacancy (neutral, and +2) or a proton at each O, or a hydride beside each metal atom, relaxed, undid that and relaxed again, and kept any form that was over 0.04 eV lower with no O–O or metal–metal bond. A wider search can still find lower ones. A sputtered or ALD film isn't made so, and its structure may differ.", "known_errors": "At 30 sites of ten such defects in three compositions, r²SCAN's search was repeated with up to twice the starts and other random shakes. Of their 55 forms, 51 kept their energy within 0.05 eV. The other four differed by 0.3 to 0.5 eV (20 to 35% of r²SCAN's mean gap), two each way, so a search can miss a lower form. In cells four times as large, relaxed again in r²SCAN at the lower cutoff and with no new search, 55 formation energies moved by 0.13 eV, and 39 levels by 0.12 (root mean squares; both about 9% of that gap). Those of charged added O, of two holes and of two trapped electrons moved by up to 0.5. At the same structures, 16 r²SCAN levels differed in VASP by 0.04 eV, and 47 formation energies by 0.08 (root mean squares; 3 and 6% of that gap).", "lab_check": "No energy or level of this defect in an amorphous film was compared with a measurement, so those and their trends with composition are unchecked. In crystals, the enthalpies of making Zn(OH)₂, GaOOH and In(OH)₃ from their metals' oxides and water vapour were compared with measured ones, at 298 K and with r²SCAN's harmonic modes. HSE06's were 20% off (0.14 eV for each H₂O; a root mean square), within our bar of 0.2 eV, DD-PBE0's 19%, HISS's 18% and r²SCAN's 6%. HSE06's changes between metals were off by 97% of the measured changes (0.2 eV), which misses our bar of 50%, mostly as it binds GaOOH's water too weakly. The other hybrids' were about as far off, and r²SCAN's by 25%.", "cell": {"atoms": "In24 Ga24 Zn24 O96", "side_Å": 13.74, "film's_density_g/cm³": 4.75}, "site": "cell 7, site 146, an O that was chosen beside its cell's widest void", "cell's_gap_eV": {"r²SCAN": 1.6, "HSE06": 2.69, "DD-PBE0": 4.22, "HISS": 3.55, "HSE06, relaxed": 2.76}, "charges": [{"charge": "0", "starting_structures": "150", "it_is": "two hydroxyls", "its_anions": [{"atom": "O", "its_metals_(and_how_many_O_each_has)": "Zn at 2.01 Å (4 O), In at 2.29 Å (5 O), In at 2.30 Å (5 O)", "Bader_charge_e": -1.26}, {"atom": "O", "its_metals_(and_how_many_O_each_has)": "Ga at 1.91 Å (4 O), In at 2.35 Å (5 O)", "Bader_charge_e": -1.24}], "hydrogen": [{"nearest_O_Å": 0.963, "next_O_Å": 2.8, "between_those_O_Å": 2.91, "nearest_O's_metals": "Ga at 1.91 Å (4 O), In at 2.35 Å (5 O)", "other_H_Å": 6.007, "Bader_charge_e": 0.57}, {"nearest_O_Å": 0.978, "next_O_Å": 2.19, "between_those_O_Å": 3.03, "nearest_O's_metals": "Zn at 2.01 Å (4 O), In at 2.29 Å (5 O), In at 2.30 Å (5 O)", "other_H_Å": 6.007, "Bader_charge_e": 0.6}], "from_the_chosen_site_Å": 2.07, "film's_change": {"furthest_move": "Ga by 0.96 Å", "move_over_0.5_Å": "1 Ga and 1 O", "bonds_broken": "1 Ga–O and 1 Zn–O"}, "its_own_atoms'_wavenumbers_cm⁻¹": [3810, 3546, 928, 885, 830, 474, 422, 414, 318, 264, 256, 197], "formation_energy_eV": {"r²SCAN": -1.48, "HSE06": -1.27, "DD-PBE0": -1.23, "HISS": -1.23, "HSE06, relaxed": -1.27}, "to_add_for_a_free_energy_eV": {"against": "0.01 bar of H₂O", "100 °C": 0.82}, "lowest_form_of_the_other_sort": {"it_is": "a whole molecule", "its_anions": [{"atom": "O", "its_metals_(and_how_many_O_each_has)": "Zn at 2.16 Å (5 O)", "Bader_charge_e": -1.27}], "hydrogen": [{"nearest_O_Å": 0.984, "next_O_Å": 1.89, "between_those_O_Å": 2.84, "nearest_O's_metals": "Zn at 2.16 Å (5 O)", "other_H_Å": 1.646, "Bader_charge_e": 0.63}, {"nearest_O_Å": 0.99, "next_O_Å": 1.79, "between_those_O_Å": 2.68, "nearest_O's_metals": "Zn at 2.16 Å (5 O)", "other_H_Å": 1.646, "Bader_charge_e": 0.63}], "from_the_chosen_site_Å": 4.22, "film's_change": {"furthest_move": "O by 0.31 Å"}, "its_own_atoms'_wavenumbers_cm⁻¹": [3375, 3250, 1494, 995, 811, 595, 262, 206, 158], "formation_energy_eV": {"r²SCAN": -0.96, "HSE06": -0.64, "DD-PBE0": -0.65, "HISS": -0.66, "HSE06, relaxed": -0.65}, "to_add_for_a_free_energy_eV": {"against": "0.01 bar of H₂O", "100 °C": 0.82}}}], "two_hydroxyls_over_the_whole_molecule_eV": {"r²SCAN": -0.52, "HSE06": -0.62, "DD-PBE0": -0.58, "HISS": -0.57, "HSE06, relaxed": -0.63}, "note_on_the_runs": "A run of rough relaxations has up to four, with the time of all and the steps of the longest.", "run_times": ["rough r²SCAN relaxations of a search, in our DFT code, 40 runs (168 to 171 atoms): 139 to 4,314 s each on 4 vCPUs (AMD EPYC, Intel Xeon).", "relaxations with a learned potential, and not DFT (171 atoms): 7 s on one shared H100.", "r²SCAN relaxation and single point, in our DFT code, 2 runs (171 atoms): 849 to 923 s each on 8 vCPUs (Intel Xeon).", "single points in HSE06, DD-PBE0, HISS, with the search for lower states, in our DFT code, 2 runs (171 atoms): 46 to 56 s each on one H100.", "HSE06 relaxation and single point, in our DFT code, 2 runs (171 atoms): 27 to 29 s each on one H100.", "r²SCAN force constants by finite differences, in our DFT code, 3 runs (168 to 171 atoms): 392 to 1,677 s each on 8 vCPUs (Intel Xeon).", "the molecule H₂O in each method, with its modes, in our DFT code (3 atoms): 276 s on 8 vCPUs (Intel Xeon).", "rough r²SCAN relaxations of a search, in our DFT code (168 atoms): 10 s on one H200.", "r²SCAN relaxation and single point, in our DFT code (168 atoms): 15 s on one H100.", "single points in HSE06, DD-PBE0, HISS, with the search for lower states, in our DFT code (168 atoms): 43 s on one H200.", "HSE06 relaxation and single point, in our DFT code (168 atoms): 26 s on one H200.", "single points in r²SCAN, HSE06, DD-PBE0, HISS, with the search for lower states, in our DFT code (168 atoms): 132 s on one H200.", "single points in HSE06, with the search for lower states, in our DFT code (168 atoms): 40 s on one H200."]}